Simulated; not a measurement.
{"series": "Core levels after adsorption of NHx on TiN(111), with a full layer of O in the places of the next N, and H on one O in three", "what_changes": "the number of H", "about": "These values are gathered from the members' own records, and the series may have further members that aren't given here. A pair of members is compared in the methods that have both. The methods disagree on it if two put it in opposite orders, each by more than any stated margin, and it's otherwise too close to tell if one is within that margin. Signs are counted likewise. A percentage is null where the mean size is within the margin. Agreement between methods doesn't show that they're right.", "quantities": [{"quantity": "N 1s binding energy from the Fermi level, in eV", "methods_and_checks": ["Plane-wave PAW DFT in VASP 6.6.1, as the difference of total energies with and without a core hole, corrected on a surface for the hole's periodic images. Each functional takes the same structure, which r²SCAN+rVV10 in our DFT code relaxed, mostly from a learned potential's proposal. Each element's binding energies are tied to one measured line, so the functionals' agreement on their size shows little, and it's their changes between members that test them. The runs have a frozen core, and on our test molecules r²SCAN's 2p shifts of Al, Si, P and S were on average 6 to 7% larger than all-electron PySCF's, by up to 0.6 eV, and some metals' were off by as large a share or more. A small shift whose initial- and final-state parts nearly cancel can be off by a larger one. A member with unlike atoms of an element gives the sort that its note names. Unless the quantity names an element, that atom can be of another element from one member to the next, as the one that binds comes first. Outside metals each face has its own zero, its vacuum level, so a change of binding energy between faces includes that of their potentials, and spectra wouldn't show it as it stands. Members can differ in their site and coverage, and their own records have the known errors."], "members": [{"member": "N", "note": "1s of N, bonded to 3 Ti of the surface; its sort is unchecked against measurements", "r²SCAN": 396.0, "RPBE": 395.97, "PBEsol": 396.18}, {"member": "NH2", "note": "1s of N in NH2, bonded to 2 H, and to Ti of the surface; its own record has a doubt; its sort is unchecked against measurements. With a hole in every cell the work function is under 2 eV, so the species probably draws too many electrons.", "r²SCAN": 398.92, "RPBE": 398.74, "PBEsol": 398.82}], "agreement": {"margin": 0.1, "all methods": {"on_each_member's_sign": {"agree": 2, "disagree": 0}, "on_each_pair's_order": {"agree": 1, "disagree": 0}}, "RPBE against r²SCAN": {"on_each_member's_sign": {"agree": 2, "disagree": 0}, "on_each_pair's_order": {"agree": 1, "disagree": 0}, "mean_difference": -0.105, "mean_absolute_difference_as_percent_of_the_mean_size": 0.0, "mean_absolute_difference_in_changes_between_members_as_percent_of_their_mean_size": 5.1}, "PBEsol against r²SCAN": {"on_each_member's_sign": {"agree": 2, "disagree": 0}, "on_each_pair's_order": {"agree": 1, "disagree": 0}, "mean_difference": 0.04, "mean_absolute_difference_as_percent_of_the_mean_size": 0.0, "mean_absolute_difference_in_changes_between_members_as_percent_of_their_mean_size": 9.6}}}, {"quantity": "shift from the substrate's own line, of a surface atom that the species has changed, in eV", "methods_and_checks": ["Plane-wave PAW DFT in VASP 6.6.1, as the difference of total energies with and without a core hole, corrected on a surface for the hole's periodic images. Each functional takes the same structure, which r²SCAN+rVV10 in our DFT code relaxed, mostly from a learned potential's proposal. Each element's binding energies are tied to one measured line, so the functionals' agreement on their size shows little, and it's their changes between members that test them. The runs have a frozen core, and on our test molecules r²SCAN's 2p shifts of Al, Si, P and S were on average 6 to 7% larger than all-electron PySCF's, by up to 0.6 eV, and some metals' were off by as large a share or more. A small shift whose initial- and final-state parts nearly cancel can be off by a larger one. A member with unlike atoms of an element gives the sort that its note names. Unless the quantity names an element, that atom can be of another element from one member to the next, as the one that binds comes first. Outside metals each face has its own zero, its vacuum level, so a change of binding energy between faces includes that of their potentials, and spectra wouldn't show it as it stands. Members can differ in their site and coverage, and their own records have the known errors."], "members": [{"member": "N", "note": "2p3/2 of surface Ti bonded to 3 O, and to N of the species; its sort is unchecked against measurements", "r²SCAN": 1.12, "RPBE": 0.97, "PBEsol": 0.91}, {"member": "NH2", "note": "2p3/2 of surface Ti bonded to 3 O, and to N of the species; its sort is unchecked against measurements", "r²SCAN": 1.15, "RPBE": 1.03, "PBEsol": 1.01}], "agreement": {"margin": 0.1, "all methods": {"on_each_member's_sign": {"agree": 2, "disagree": 0}, "on_each_pair's_order": {"agree": 0, "disagree": 0, "too_close_to_tell": 1}}, "RPBE against r²SCAN": {"on_each_member's_sign": {"agree": 2, "disagree": 0}, "on_each_pair's_order": {"agree": 0, "disagree": 0, "too_close_to_tell": 1}, "mean_difference": -0.135, "mean_absolute_difference_as_percent_of_the_mean_size": 11.9, "mean_absolute_difference_in_changes_between_members_as_percent_of_their_mean_size": null}, "PBEsol against r²SCAN": {"on_each_member's_sign": {"agree": 2, "disagree": 0}, "on_each_pair's_order": {"agree": 0, "disagree": 0, "too_close_to_tell": 1}, "mean_difference": -0.175, "mean_absolute_difference_as_percent_of_the_mean_size": 15.4, "mean_absolute_difference_in_changes_between_members_as_percent_of_their_mean_size": null}}}]}